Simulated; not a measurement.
{"formula": "YInTeO6", "space_group": "P-31c", "property": "relaxed structure and formation energy", "method": {"name": "r²SCAN", "program": "dft", "known_error": "On oxides and halides in our tests, it missed measured formation enthalpies by 0.07 eV per atom and volumes by 1% on average. Its competing phases and elements may have used any of our builds. Put on one zero, their energies agreed within 0.13 meV per atom in nine of ten, but about one magnetic run in fifty ended in another state."}, "notes": ["A learned potential took the relaxation's first steps, and DFT finished it. No distortion of lower symmetry was looked for, except any that an order of spins or orbitals brings, so the crystal may be unstable against one.", "The values with spin–orbit coupling rest on a further run, with no atom moved. All the others leave it out.", "The hull is built from a list of measured and predicted phases of these elements, in the same method. Most of those were relaxed by a learned potential and then loosely by DFT, which in a few left the potential's cell as it was.", "In our tests the cohesive energies of 22 transition metals missed by 0.4 eV per atom on average, and a compound carries its elements' errors in proportion.", "Our list of phases has no other structure of this formula, so none was compared.", "The gap in r²SCAN is typically 20 to 30% too narrow, by our tests."], "values": {"formation_energy_eV_per_atom": -2.151, "energy_above_hull_meV_per_atom": 34, "cohesive_energy_eV_per_atom": 5.02, "band_gap_eV": 3.6, "gap_is_direct": false, "least_direct_gap_eV": 3.63, "density_g_per_cm3": 5.99, "volume_Å3_per_atom": 13.17, "magnetic_order": "none", "formation_energy_with_spin_orbit_eV_per_atom": -2.142, "band_gap_with_spin_orbit_eV": 3.61, "least_direct_gap_with_spin_orbit_eV": 3.63, "dimensions_of_bonding": 3, "is_polar": false, "nearest_neighbours_Å": {"Te–O": 1.93, "In–O": 2.16, "Y–O": 2.3}, "neighbours": {"Y": "6 O at 2.30 Å [YO₆ octahedron]", "In": "6 O at 2.16 Å [InO₆ octahedron, angles 77 to 97°]", "Te": "6 O at 1.93 Å [TeO₆ octahedron]", "O": "1 Te at 1.93 Å, 1 In at 2.16 Å and 1 Y at 2.30 Å"}, "shortest_distances_of_other_pairs_Å": {"Y–In": 3.91}, "lowest_mixture_of_other_formulas": [{"formula": "In2TeO6", "space_group": "P321", "share_of_atoms": 0.5, "formation_energy_eV_per_atom": -1.581, "structure_is_from": "the Materials Project"}, {"formula": "Y2TeO6", "space_group": "P2_12_12_1", "share_of_atoms": 0.5, "formation_energy_eV_per_atom": -2.789, "structure_is_from": "the Materials Project"}], "energy_above_that_mixture_meV_per_atom": 34}, "structure": {"cell": {"a": 5.349, "c": 9.566}, "sites": [["Y", "2b", 0, 0, 0], ["In", "2c", "1/3", "2/3", 0.25], ["Te", "2d", "2/3", "1/3", 0.25], ["O", "12i", 0.0329, 0.3704, 0.6363]], "relaxed_in": "r²SCAN", "before_relaxation": {"source": "a calculated one from the Alexandria database", "space_group": "P-31c", "cell": {"a": 5.411, "c": 9.675}, "sites": [["Y", "2b", 0, 0, 0], ["In", "2c", "1/3", "2/3", 0.25], ["Te", "2d", "2/3", "1/3", 0.25], ["O", "12i", 0.0326, 0.3698, 0.6359]]}}, "notes_on_the_results": {"notes": ["Through its 6 O, Y shares corners with 6 In and 6 Te. Through its 6 O, In shares edges with 3 Te, and corners with 6 Y. Through its 6 O, Te shares edges with 3 In, and corners with 6 Y.", "The formation energy is relative to hcp Y (ferromagnetic in r²SCAN, unlike the real metal; the moments lower that metal by about 40 meV per Y atom), tetragonal In, trigonal Te and O₂ molecules.", "No moments survive from a start with parallel spins.", "The band gap is indirect, from a point near k = (0.35, 0.31, 0.42) to Γ. The least direct gap lies at Γ. Here k is in the reciprocal axes of the conventional cell."]}, "run_times": {"relaxation_and_ground_state": ["The learned potential PET-MAD, first guess at the structure, which DFT may not use (18 atoms): 15 s on 4 vCPUs (AMD EPYC).", "r²SCAN single point, 3 runs (18 atoms): from 8 s (32 k-points) to 15 s (196 k-points) on 4 vCPUs (AMD EPYC), summing to 36 s.", "r²SCAN relaxation (18 atoms, 48 k-points, 6 steps): 15 s on 4 vCPUs (AMD EPYC).", "r²SCAN single point with band energies (18 atoms, 48 k-points, bands at 52 k-points): 8 s on 16 vCPUs (AMD EPYC).", "r²SCAN single point with band energies, 2 runs (18 atoms, 48 k-points): 11 s (bands at 21 k-points) and 12 s (bands at 15 k-points) on 4 vCPUs (AMD EPYC).", "r²SCAN+SOC single point with band energies (18 atoms, 32 k-points, bands at 10 k-points): 10 s on 16 vCPUs (AMD EPYC).", "Together these used 11 vCPU-minutes."]}}